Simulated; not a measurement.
{"formula": "Ca2Ir3In5", "space_group": "Cmc2_1", "property": "orbital make-up of the electronic states", "method": {"name": "r²SCAN, with Löwdin's projections of the states", "program": "our DFT code", "known_error": "In our tests on 61 crystals, our DFT code and VASP agreed within 0.05 eV on a centre and 1 point on a share nine times in ten, but another choice of orbitals often changes a share by 10 to 60% of itself, and typically moves a centre by 0.1 eV, or by 0.3 for an early metal's d and 0.7 for a metal's p."}, "notes": ["Our DFT code projects the states on free atoms' orbitals, made orthogonal by Löwdin's method, and our own script averages over energy, so counts and shares are approximate.", "A shell's centre is the mean energy of the middle 80% of its filled states, over all its element's atoms, and its marks are the means around their 10% and 90% points. Its count includes its share of the bonds, so a formally empty shell has one too.", "Energies are from the Fermi level, and states are counted down to −12 eV, or −17 for In 5s and In 5p. A shell may have gaps between its marks, so its centre is a mean and needn't be a level. Weight in a distant band can pull a mark far out, and the centre too.", "Densities of states are of both spins, and are converged to about 5%, except beside narrow peaks and in dips. Those at the Fermi level are averaged over about 0.1 eV, so beside a steep edge they take in its tail.", "The rest of the states lies in shells that aren't named, such as most elements' outer s, or in no orbital, as between the atoms. Most metals' empty p shells aren't projected on, so their neighbours' counts and shares take in part of that weight.", "The empty d shell of Ca is projected on for the shares, and not for the counts.", "The d shell of Ca is wide enough to take in part of the neighbours' states, so its weight at the Fermi level can be too high.", "These states are calculated without spin–orbit coupling, which would split In 5p and Ir 5d."], "values": {"filled_shells": {"Ir 5d": {"electrons_per_atom": 8.3, "centre_eV": -2.14, "lower_mark_eV": -3.7, "upper_mark_eV": -1.1}, "In 5s": {"electrons_per_atom": 1.2, "centre_eV": -5.79, "lower_mark_eV": -8.3, "upper_mark_eV": -2.0}, "In 5p": {"electrons_per_atom": 2.1, "centre_eV": -3.16, "lower_mark_eV": -6.8, "upper_mark_eV": -0.5}}, "states_at_the_fermi_level_per_eV_per_atom": 0.44, "mean_states_per_eV_per_atom_in_ranges_from_the_fermi_level": {"−1.5 to 0 eV": 0.53, "−0.3 to 0 eV": 0.51, "0 to 0.3 eV": 0.43, "0 to 1.5 eV": 0.46}, "shares_at_the_fermi_level_percent": {"In 5p": 41, "Ir 5d": 33, "Ca 3d": 12, "In 5s": 6, "the rest": 8}, "states_at_the_fermi_level_per_eV_per_atom_of_its_element": {"Ca 3d": 0.27, "Ir 5d": 0.48, "In 5s": 0.053, "In 5p": 0.35}}, "structure": {"cell": {"a": 4.444, "b": 26.326, "c": 7.341}, "sites": [["Ca", "4a", 0, 0.0254, 0], ["Ca", "4a", 0, 0.3257, 0.0789], ["Ir", "4a", 0, 0.1099, 0.755], ["Ir", "4a", 0, 0.2715, 0.5864], ["Ir", "4a", 0, 0.4528, 0.7833], ["In", "4a", 0, 0.0966, 0.3819], ["In", "4a", 0, 0.2068, 0.8784], ["In", "4a", 0, 0.2102, 0.2896], ["In", "4a", 0, 0.3754, 0.5255], ["In", "4a", 0, 0.4487, 0.1681]], "relaxed_in": "r²SCAN", "starting_structure": "a calculated one from the Alexandria database"}, "ground_state": {"method": "r²SCAN", "program": "our DFT code", "energy_above_hull_meV_per_atom": 43, "magnetic_order": "none"}, "notes_on_the_results": {"notes": ["Within 1.5 eV of the Fermi level the density of states, per eV and atom and averaged over about 0.1 eV, is highest (1.04) at the lower end of that range. Within 1.5 eV of the Fermi level it is lowest (0.38) at −0.80 eV."]}, "run_times": {"this_property": ["Our DFT code, r²SCAN single point with density of states, 2 runs (20 atoms, 320 k-points, 2,025-point k-mesh for the density of states): 7.9 to 9.3 min each on 16 vCPUs (Intel Xeon).", "Of these, the runs added for the analysis of the shells (methods run: r²SCAN) used 2.1 vCPU-hours.", "Of these, the runs added for the analysis of the Fermi level (methods run: r²SCAN) used 2.5 vCPU-hours.", "A calculation may also rest on runs that weren't added for it."]}}